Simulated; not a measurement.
{"formula": "Li6Be3(BO3)4", "space_group": "P-1", "property": "orbital make-up of the electronic states", "method": {"name": "r²SCAN, with Löwdin's projections of the states", "program": "our DFT code", "known_error": "In our tests on 61 crystals, our DFT code and VASP agreed within 0.05 eV on a centre and 1 point on a share nine times in ten, but another choice of orbitals often changes a share by 10 to 60% of itself, and typically moves a centre by 0.1 eV, or by 0.3 for an early metal's d and 0.7 for a metal's p."}, "notes": ["Our DFT code projects the states on free atoms' orbitals, made orthogonal by Löwdin's method, and our own script averages over energy, so counts and shares are approximate.", "A shell's centre is the mean energy of the middle 80% of its filled states, over all its element's atoms, and its marks are the means around their 10% and 90% points. Its count includes its share of the bonds, so a formally empty shell has one too.", "What a shell has below the lowest energy that is counted, as in the 2s bands of N, O and F, is left out, so its count can be short.", "Energies are from the valence-band top, and states are counted down to −12 eV. A shell may have gaps between its marks, so its centre is a mean and needn't be a level. Weight in a distant band can pull a mark far out, and the centre too.", "The shares of the highest filled and the lowest empty state are means over any states that are degenerate with them. Those within 0.3 eV can differ, since a flatter band nearby can outweigh that state.", "The remaining notes are on the crystal's structure and ground state.", "The gap in r²SCAN is typically 20 to 30% too narrow, by our tests."], "caution": "Some of these results are doubtful; see the notes after them.", "structure": {"cell": {"a": 4.647, "b": 8.99, "c": 11.304, "alpha": 105.11, "beta": 101.41, "gamma": 103.43}, "sites": [["Li", "2i", 0.1098, 0.122, 0.4206], ["Li", "2i", 0.2073, 0.6187, 0.1651], ["Li", "2i", 0.2293, 0.9171, 0.2175], ["Li", "2i", 0.2618, 0.1012, 0.0655], ["Li", "2i", 0.2917, 0.3803, 0.5426], ["Li", "2i", 0.3669, 0.5457, 0.811], ["Be", "2i", 0.1565, 0.7344, 0.9394], ["Be", "2i", 0.2699, 0.1881, 0.7044], ["Be", "2i", 0.3542, 0.7267, 0.6462], ["B", "2i", 0.1781, 0.3872, 0.2996], ["B", "2i", 0.2462, 0.9404, 0.8097], ["B", "2i", 0.2753, 0.7937, 0.4224], ["B", "2i", 0.2859, 0.3016, 0.9369], ["O", "2i", 0.0146, 0.7229, 0.0571], ["O", "2i", 0.0186, 0.3297, 0.3765], ["O", "2i", 0.0218, 0.1978, 0.584], ["O", "2i", 0.034, 0.4185, 0.1939], ["O", "2i", 0.1179, 0.0299, 0.7441], ["O", "2i", 0.1428, 0.9042, 0.9083], ["O", "2i", 0.3627, 0.3448, 0.836], ["O", "2i", 0.4001, 0.8096, 0.3244], ["O", "2i", 0.4462, 0.7668, 0.5241], ["O", "2i", 0.4864, 0.8899, 0.7768], ["O", "2i", 0.4944, 0.4156, 0.3299], ["O", "2i", 0.495, 0.279, 0.0288]], "relaxed_in": "r²SCAN", "starting_structure": "a measured one from the Crystallography Open Database"}, "values": {"filled_shells": {"B 2p": {"electrons_per_atom": 1.1, "centre_eV": -4.33, "lower_mark_eV": -5.5, "upper_mark_eV": -2.5}, "O 2p": {"electrons_per_atom": 5.1, "centre_eV": -2.6, "lower_mark_eV": -5.8, "upper_mark_eV": -0.6}}, "shares_within_0.3_eV_of_the_valence_band_top_percent": {"O 2p": 98, "the rest": 2}, "shares_within_0.3_eV_of_the_conduction_band_bottom_percent": {"O 2p": 4, "B 2p": 2, "the rest": 95}, "shares_of_the_highest_filled_state_percent": {"O 2p": 98, "the rest": 2}, "shares_of_the_lowest_empty_state_percent": {"O 2p": 1, "B 2p": 1, "the rest": 98}}, "ground_state": {"method": "r²SCAN", "program": "our DFT code", "energy_above_hull_meV_per_atom": 0, "magnetic_order": "none"}, "notes_on_the_results": {"notes": ["The rest of the states lies in shells that aren't named, such as most elements' outer s, or in no orbital, as between the atoms. At the conduction-band bottom it is so large that the named shells are a poor description. Most metals' empty p shells aren't projected on, so their neighbours' counts and shares take in part of that weight."]}, "run_times": {"this_property": ["Our DFT code, r²SCAN single point with density of states (50 atoms, 54 k-points, 546-point k-mesh for the density of states): 1.8 min on 16 vCPUs (AMD EPYC)."]}}